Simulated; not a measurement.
{"formula": "CuMgSbSe3", "space_group": "P2_1/m", "property": "band gap", "method": {"name": "HSE06, without phonons or spin–orbit coupling, but for the values that name the coupling", "program": "dft", "known_error": "In our tests HSE06 closed several narrow gaps, of up to 0.3 eV, and an optical one of 0.75 eV. A zero can also be false where the real crystal has a lower symmetry."}, "notes": ["The calculation keeps the crystal's symmetry, so it could miss a gap that needs orbitals or charges to order, or atoms to pair.", "The remaining notes are on the crystal's structure and ground state.", "r²SCAN puts Cu's and Ag's filled d levels too high, so such a compound's gap is typically 0.6 to 1.1 eV too narrow, and can close."], "structure": {"cell": {"a": 7.998, "b": 4.097, "c": 8.753, "beta": 103.02}, "sites": [["Cu", "2e", 0.0854, 0.25, 0.0108], ["Mg", "2e", 0.6835, 0.25, 0.6738], ["Sb", "2e", 0.19, 0.25, 0.6814], ["Se", "2e", 0.0966, 0.25, 0.3677], ["Se", "2e", 0.5836, 0.25, 0.3609], ["Se", "2e", 0.7593, 0.25, 0.9737]], "relaxed_in": "r²SCAN", "starting_structure": "a calculated one from the Alexandria database"}, "values": {"band_gap_eV": 0.0, "band_gap_with_spin_orbit_eV": 0.0}, "ground_state": {"method": "r²SCAN", "program": "dft", "energy_above_hull_meV_per_atom": 105, "band_gap_eV": 0.0, "band_gap_with_spin_orbit_eV": 0.0, "magnetic_order": "none"}, "notes_on_the_results": {"notes": ["The bands touch, cross or nearly do, so any gap is under 0.05 eV.", "The band edges aren't followed once the gap has closed, so how far the bands overlap or have crossed is unknown.", "When HSE06 is made self-consistent with spin–orbit coupling, any gap is still under 0.05 eV."]}, "run_times": {"this_property": ["HSE06 single point with band energies (12 atoms, 70 k-points, bands at 11 k-points): 39 s on 16 vCPUs (AMD EPYC).", "HSE06 single point (12 atoms, 70 k-points): 24 s on 16 vCPUs (AMD EPYC).", "HSE06+SOC single point with band energies (12 atoms, 70 k-points, bands at 2 k-points): 3.9 min on 32 vCPUs (AMD EPYC).", "Together these used 2.3 vCPU-hours."]}}